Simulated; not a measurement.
{"formula": "VFeCo", "space_group": "I4mm", "property": "optical response and colour of a metal", "method": {"name": "r²SCAN", "program": "dft", "known_error": "In our tests on 21 metals, its reflectance near 633 nm missed the measured one by 4 percentage points in the median, but by 19 to 28 in copper, TiN and AuAl₂, and in an earlier test by 38 in VN."}, "notes": ["The spectrum is that of independent particles, without local fields or spin–orbit coupling. The free electrons' damping isn't calculated, but taken as 0.1 eV. The transitions between bands are smeared by 0.1 eV, and their lifetimes, which would smooth peaks and dips, are left out.", "A reflectance is a flat surface's at normal incidence, and the colour is that of its mirror reflection in daylight. They and ε are means over polarisations. The film is free-standing and has that mean ε, and the sunlight is AM1.5G. The sphere is far smaller than the wavelength, and a value for a range is a mean over photon energy. The dip is the lowest clear local minimum from 390 to 750 nm, and its place is only rough.", "These are the figures of the magnetic order that is given, and can change much with that order. The plasma energy and colour can be far off if the moments are false.", "The lowest plasmon is taken as the first energy at which ε₁ rises through zero with an ε₂ under 2, or under 5 if that zero is sharp. The strongest peak of energy loss can lie far higher. Over 8 eV ε₁ often grazes zero, so the plasmon can be many eV wide, and another zero could have counted. Its energy hasn't been tested against measurement.", "The remaining notes are on the crystal's structure and ground state.", "r²SCAN puts the magnetic metals Cr, Fe and Co too low in energy beside many of their compounds, so one that has been made can seem unstable, most of all where that element is among its competing phases.", "r²SCAN can give a metal moments that are too large, or that the real one lacks, and can choose the wrong order."], "structure": {"cell": {"a": 2.926, "c": 8.419}, "sites": [["V", "2a", 0, 0, 0], ["Fe", "2a", 0, 0, 0.3328], ["Co", "2a", 0, 0, 0.6697]], "relaxed_in": "r²SCAN", "starting_structure": "a calculated one from the Alexandria database"}, "values": {"unscreened_plasma_energy_of_free_electrons_eV": 4.73, "least_unscreened_plasma_energy_over_polarisations_eV": 3.9, "polarisation_of_plasmon_and_onset": "across c", "lowest_plasmon_eV": 15.56, "interband_onset_eV": null, "reflectance_percent": {"450 nm": 55, "550 nm": 51, "633 nm": 56, "650 nm": 55}, "permittivity_at_633_nm": {"ε1": 6.8, "ε2": 27}, "dip_in_reflectance": {"wavelength_nm": 530, "reflectance_percent": 51}, "interband_ε2": {"0.5 eV": 40, "0.75 eV": 36, "1 eV": 25, "1.25 eV": 23, "1.5 eV": 23, "2 eV": 26, "3 eV": 28, "5 eV": 7.3}, "colour_CIELAB": {"L*": 78, "a*": 3, "b*": -2, "C*": 4}, "sunlight_absorbed_by_an_opaque_piece_percent": 43, "daylight_through_a_10_nm_film_percent": 19, "width_of_hyperbolic_range_eV": 0.0, "absorption_of_a_small_sphere_in_water_um2_per_um3": {"400 to 700 nm": 8.8, "700 to 1350 nm": 5.0}, "mean_interband_ε2_from_800_to_2500_nm": 28}, "ground_state": {"method": "r²SCAN", "program": "dft", "energy_above_hull_meV_per_atom": 83, "magnetic_order": "ferrimagnetic"}, "notes_on_the_results": {"notes": ["The free electrons' plasma energy is 4.73 eV (5.1 across c and 3.9 along c). The plasmon is given for light polarised across c, where the crystal conducts best. That polarisation's ε₁ first rises through zero at 1.12 eV, but with an ε₂ of 23 that is too damped to count as a plasmon. The lowest zero that is sharp, or has little loss, is the plasmon at 15.56 eV.", "Up to 8 eV, the mean ε₂ of the transitions between bands has local peaks of 28 at 3.0 eV and 5.9 at 7.3 eV. For light polarised across c, the ε₂ of the transitions between bands is already over 1 at 0.3 eV, the lowest energy that is looked at, so no onset is given. A clear window, in which it stays under 1 just above the plasmon, is looked for only where the plasmon lies under 5 eV.", "At 633 nm, depending on the polarisation, it reflects 54% across c and 60% along c, a contrast of 6 points.", "The absorption of a small sphere of it in water has no strong, clear peak between 0.5 and 5 eV, but rises to 56 μm² per μm³ by 5 eV. The sphere's plasmon needs ε₁ near −3.5 and a small ε₂.", "From 3.15 eV to 3.67 eV, ε₁ is negative for one polarisation and positive for another, and that is the widest of several such stretches. But to count as hyperbolic it has to be larger in size than ε₂ in both, and no such range is 0.05 eV wide. Within that stretch it comes nearest at 3.40 eV, where ε is −5.1 + 29i across c and 4.0 + 23i along c."]}, "run_times": {"this_property": ["r²SCAN single point with independent-particle optics (3 atoms, 6,400 k-points, 3,200-point k-mesh for the optics, 53 bands, k·p interpolation between the k-points, spin-polarised): 4.0 min on 4 vCPUs (Intel Xeon)."]}}